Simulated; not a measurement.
{"formula": "C12H12N2S2", "space_group": "P2_1", "property": "electric field gradients and quadrupole couplings", "method": {"name": "r²SCAN+rVV10", "program": "dft", "known_error": "In our tests on 74 crystals, 83 quadrupole couplings of various elements lay typically 10% from the measured ones, and within 25% four times in five, though small ones can be far off."}, "notes": ["The gradients are for atoms at rest. Vzz is the tensor's principal value of largest size. A coupling is the size of eQVzz/h, for the isotope's tabulated quadrupole moment Q (Stone, IAEA, INDC(NDS)-0833, 2021). A site's number counts its element's sites in the structure's order.", "Our tests had no ²H, and no ¹⁴N in a molecule. Where water or a CH₃, NH₃ or NH₄ group turns, a measured coupling is an average, and can be far smaller.", "The remaining notes are on the crystal's structure and ground state.", "In a crystal of molecules, the gap in r²SCAN+rVV10 was typically 35 to 45% narrower than by G₀W₀ in our tests."], "values": {"sites": {"C1": {"Vzz_1e21_V_per_m2": -2.21, "asymmetry": 0.41}, "C2": {"Vzz_1e21_V_per_m2": 3.1, "asymmetry": 0.09}, "C3": {"Vzz_1e21_V_per_m2": -2.2, "asymmetry": 0.42}, "C4": {"Vzz_1e21_V_per_m2": 3.01, "asymmetry": 0.1}, "C5": {"Vzz_1e21_V_per_m2": -2.54, "asymmetry": 0.15}, "C6": {"Vzz_1e21_V_per_m2": 2.59, "asymmetry": 0.13}, "C7": {"Vzz_1e21_V_per_m2": -2.54, "asymmetry": 0.14}, "C8": {"Vzz_1e21_V_per_m2": 2.62, "asymmetry": 0.1}, "C9": {"Vzz_1e21_V_per_m2": 2.14, "asymmetry": 0.11}, "C10": {"Vzz_1e21_V_per_m2": 2.25, "asymmetry": 0.13}, "C11": {"Vzz_1e21_V_per_m2": 1.97, "asymmetry": 0.42}, "C12": {"Vzz_1e21_V_per_m2": 2.05, "asymmetry": 0.46}, "H1": {"Vzz_1e21_V_per_m2": 2.56, "asymmetry": 0.06, "isotope": "2H", "quadrupole_coupling_size_MHz": 0.177, "highest_NQR_line_MHz": 0.135}, "H2": {"Vzz_1e21_V_per_m2": 2.56, "asymmetry": 0.07, "isotope": "2H", "quadrupole_coupling_size_MHz": 0.177, "highest_NQR_line_MHz": 0.136}, "H3": {"Vzz_1e21_V_per_m2": 2.93, "asymmetry": 0.07, "isotope": "2H", "quadrupole_coupling_size_MHz": 0.202, "highest_NQR_line_MHz": 0.155}, "H4": {"Vzz_1e21_V_per_m2": 2.85, "asymmetry": 0.08, "isotope": "2H", "quadrupole_coupling_size_MHz": 0.197, "highest_NQR_line_MHz": 0.152}, "H5": {"Vzz_1e21_V_per_m2": 2.89, "asymmetry": 0.06, "isotope": "2H", "quadrupole_coupling_size_MHz": 0.2, "highest_NQR_line_MHz": 0.153}, "H6": {"Vzz_1e21_V_per_m2": 2.62, "asymmetry": 0.05, "isotope": "2H", "quadrupole_coupling_size_MHz": 0.181, "highest_NQR_line_MHz": 0.138}, "H7": {"Vzz_1e21_V_per_m2": 2.9, "asymmetry": 0.06, "isotope": "2H", "quadrupole_coupling_size_MHz": 0.2, "highest_NQR_line_MHz": 0.153}, "H8": {"Vzz_1e21_V_per_m2": 2.59, "asymmetry": 0.05, "isotope": "2H", "quadrupole_coupling_size_MHz": 0.179, "highest_NQR_line_MHz": 0.137}, "H9": {"Vzz_1e21_V_per_m2": 2.59, "asymmetry": 0.03, "isotope": "2H", "quadrupole_coupling_size_MHz": 0.179, "highest_NQR_line_MHz": 0.136}, "H10": {"Vzz_1e21_V_per_m2": 2.92, "asymmetry": 0.06, "isotope": "2H", "quadrupole_coupling_size_MHz": 0.202, "highest_NQR_line_MHz": 0.154}, "H11": {"Vzz_1e21_V_per_m2": 2.71, "asymmetry": 0.04, "isotope": "2H", "quadrupole_coupling_size_MHz": 0.187, "highest_NQR_line_MHz": 0.142}, "H12": {"Vzz_1e21_V_per_m2": 2.94, "asymmetry": 0.06, "isotope": "2H", "quadrupole_coupling_size_MHz": 0.203, "highest_NQR_line_MHz": 0.155}, "N1": {"Vzz_1e21_V_per_m2": -8.66, "asymmetry": 0.18, "Vzz_axis": "at 53° to its shortest bond (to C)", "isotope": "14N", "quadrupole_coupling_size_MHz": 4.28, "highest_NQR_line_MHz": 3.4}, "N2": {"Vzz_1e21_V_per_m2": -8.67, "asymmetry": 0.21, "Vzz_axis": "at 53° to its shortest bond (to C)", "isotope": "14N", "quadrupole_coupling_size_MHz": 4.29, "highest_NQR_line_MHz": 3.43}, "S1": {"Vzz_1e21_V_per_m2": 16.0, "asymmetry": 0.51, "isotope": "33S", "quadrupole_coupling_size_MHz": 26.9, "highest_NQR_line_MHz": 14.0}, "S2": {"Vzz_1e21_V_per_m2": 15.9, "asymmetry": 0.48, "isotope": "33S", "quadrupole_coupling_size_MHz": 26.7, "highest_NQR_line_MHz": 13.9}}}, "structure": {"cell": {"a": 6.418, "b": 7.087, "c": 12.826, "beta": 100.44}, "sites": [["C", "2a", 0.0017, 0, 0.4037], ["C", "2a", 0.0474, 0.5801, 0.2321], ["C", "2a", 0.0892, 0.0229, 0.8644], ["C", "2a", 0.1462, 0.9666, 0.5018], ["C", "2a", 0.1634, 0.5754, 0.7807], ["C", "2a", 0.2155, 0.4777, 0.6154], ["C", "2a", 0.2398, 0.8726, 0.035], ["C", "2a", 0.3068, 0.0377, 0.889], ["C", "2a", 0.3096, 0.5213, 0.7209], ["C", "2a", 0.3926, 0.9519, 0.9867], ["C", "2a", 0.3718, 0.6079, 0.3476], ["C", "2a", 0.4757, 0.9469, 0.6125], ["H", "2a", -0.0329, 0.6407, 0.2933], ["H", "2a", 0.0732, 0.9104, 0.5668], ["H", "2a", 0.1909, 0.6187, 0.8628], ["H", "2a", 0.2605, 0.7951, 0.1088], ["H", "2a", 0.3036, 0.4336, 0.5552], ["H", "2a", 0.2743, 0.6431, 0.407], ["H", "2a", 0.4012, 0.1038, 0.8373], ["H", "2a", 0.3826, 0.9098, 0.6736], ["H", "2a", 0.4314, 0.3213, 0.4], ["H", "2a", 0.4781, 0.517, 0.7514], ["H", "2a", 0.4659, 0.7335, 0.3377], ["H", "2a", 0.4399, 0.4451, 0.981], ["N", "2a", 0.2478, 0.5579, 0.2461], ["N", "2a", 0.345, 0.9956, 0.5123], ["S", "2a", 0.0091, 0.4012, 0.0381], ["S", "2a", 0.0889, 0.0751, 0.2907]], "relaxed_in": "r²SCAN+rVV10", "starting_structure": "a measured one from the Crystallography Open Database"}, "ground_state": {"method": "r²SCAN+rVV10", "program": "dft", "energy_above_hull_meV_per_atom": 241, "magnetic_order": "none"}, "notes_on_the_results": {"notes": ["By Löwdin's projections, N1's p orbital along the axis of Vzz holds 1.60 electrons, and the two across it 1.15 each on average; N2's p orbital along the axis of Vzz holds 1.59 electrons, and the two across it 1.15 each on average. These counts move charge from anions to cations, so they compare only between sites with like neighbours, and to about 0.03 electron. In our tests such counts followed large changes of a gradient, but not always those of about 10%.", "The remaining notes are on the crystal's structure and ground state.", "Its volume ends 7% smaller than in the measured structure from which it began. The calculation leaves out thermal and zero-point expansion."]}, "run_times": {"this_property": ["r²SCAN+rVV10 single point with electric field gradients (56 atoms, 72 k-points): 24 s on 16 vCPUs (AMD EPYC).", "r²SCAN+rVV10 single point (56 atoms, 72 k-points): 32 s on 16 vCPUs (AMD EPYC).", "Together these used 15 vCPU-minutes."]}}